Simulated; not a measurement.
{"kind": "the pinning of a ferroelectric domain wall by a point defect", "material": "GaN", "phase": "wurtzite (P6₃mc), whose non-polar parent has flat hexagonal layers. That phase is assumed, and needn't be the stable one, nor switch in practice", "condition": "on its own relaxed lattice", "wall": "180° wall on (21-30), an IDB* with a kink every 2½ cells, whose step moves those kinks", "defect": "Lu in place of Ga, neutral", "site": "at (0.333, 0.667, 0) of the non-polar parent's cell", "method": "Plane-wave PAW DFT at 0 K, with no applied field and no zero-point energy, in our DFT code, whose builds are named with the runs below. The main method is r²SCAN+rVV10, on whose forces the structures were relaxed. The periodic cell has 216 sites and two walls, and is 28 Å long. Its vectors are held at the clean cell's, midway through a step. The defect repeats every 8.4 Å along the wall, one to 87 Å², and every energy is for that area. One wall was put at 8 places, 1.0 Å apart. At each, the defect began on its own site, wherever the switching had carried that, and its diffusion wasn't searched. Deep in a domain the defect lies 8.7 Å or more from either wall. Each time DFT relaxed it, the learned potential PET-MAD then relaxed 11 shaken copies, and DFT tried the lowest other forms that it found, and those from the wall's other places, if any. A wall's stated distance leaves out any slide or lean of under a fifth of a step. At its lowest place, the host's moves and any empty site count from a clean cell whose wall lies only about there, which can shift them by 0.1 Å or more. A climbing elastic band joins each place to the next. It began on the clean wall's path, and on another too where PET-MAD found a lower one from other orders of the moving rows. The values in r²SCAN, PBEsol, LDA and HSE06 are single points on the main method's structures, stretched to each one's own lattice, which tend to agree better than separate relaxations would. Our DFT code's energies are on a shifted 2×2×1 k-mesh, at a cutoff of 540 eV (510 in HSE06). Its search for lower electronic states was on for each of those points, which were closed shells, without spin.", "numerical_checks": "For 55 cases in AlN, GaN and ZnO, a cell of 1.5 or 2 times the area, with longer columns, changed 54 bindings by 0.012 eV on average (7% of their mean size, and 0.15 eV at most, though some under 0.04 eV rose by half or more), and one by 0.22 eV, or 46% (GaN's N vacancy with a charge of +3, which took another form in the wider cell). But the barrier through the defect, less the clean wall's, fell in 46 of the 47 that have one, on average by about 100% of its mean size, and in nine enough to change its sign. For three defects in PbTiO₃, at 2.25 times the area, those two changes were 27% and 87%. For six at HfO₂'s Pbca wall, at twice the area, they were 7% and 104%, and for a charged vacancy the second changed sign. At another of HfO₂'s (010) walls three bindings fell by 8 to 38%, most for a charged vacancy that had held the wall partway through a step. So barriers, and such bindings, hold only for the cell that is named. Other walls of fluorites, and the niobates, hadn't been compared so. In 16 cases VASP's bindings on the same structures differed by 4% on average. Three times as many shaken copies changed none of 15 defects in AlN, HfO₂ and PbTiO₃ by over 1 meV, but shakes can miss a lower form altogether. Only fluorites can have had such starts, and the method says if they did. ", "series": ["The 180° wall on (21-30), an IDB* with a kink every 2½ cells, whose step moves those kinks, in GaN, on its own relaxed lattice, with a defect at (0.333, 0.667, 0) of the non-polar parent's cell, in a supercell of 216 sites, changing the defect"], "lab_check": "No measured barrier or binding energy was found, nor any directly measured wall energy, so those are unchecked. The main method met five of six marks on walls' structure and gap, which were set beforehand. At GaN's (10-10) wall one domain's Ga layers lie 7.5 pm along c from the other's N layers, against a measured 8 ± 1 (7% less), and the wall expands by 4.7 pm, against 0 ± 4, which is the miss (1.7% of the planes' spacing; Labat et al., doi:10.1021/acsnano.5b03857). That plane is lower than (11-20), as is seen. The gap there is unchanged within 0.4%, where luminescence suggests a fall of 0.55% (arXiv:1607.04036). That met its mark only barely, so small changes of a gap shouldn't be trusted. In GaN with 31% Sc, the steps between facing columns are 2% larger for the metals, and 15% smaller for N, than those imaged in a film that its authors modelled at that share (arXiv:2312.08645).", "frame": "The wall lies in the xy plane, with the domain A above it and B below, and a step moves it upwards, so that B grows. From the non-polar parent, A's cations are shifted against its anions towards +x, and B's towards −x, and at a 90° wall both towards +z as well. A row is a line of atoms along x.", "meanings": "The binding energy is how far the lowest of the wall's places lies below the defect deep in the domain that it prefers. It's about zero or negative for a defect that repels the wall. The highest climb is the largest rise from any place to a later one as the wall passes, where steps beyond those calculated are taken to have the clean barrier.", "binding_energy_eV": {"r²SCAN+rVV10": 0.103, "r²SCAN": 0.091, "PBEsol": 0.098, "LDA": 0.113, "HSE06": 0.1}, "energy_deep_in_B_less_that_deep_in_A_eV": {"r²SCAN+rVV10": 0.0, "r²SCAN": 0.0, "PBEsol": 0.0, "LDA": 0.0, "HSE06": 0.0}, "clean_wall's_barrier_eV": {"r²SCAN+rVV10": 1.138, "r²SCAN": 1.135, "PBEsol": 1.095, "LDA": 1.146, "HSE06": 1.137}, "barrier_of_the_step_through_the_defect_upwards_and_downwards_eV": {"r²SCAN+rVV10": [0.884, 0.896], "r²SCAN": [0.894, 0.905], "PBEsol": [0.857, 0.867], "LDA": [0.891, 0.901], "HSE06": [0.893, 0.905]}, "highest_climb_to_pass_the_defect_upwards_and_downwards_eV": {"r²SCAN+rVV10": [1.308, 1.241], "r²SCAN": [1.29, 1.226], "PBEsol": [1.252, 1.192], "LDA": [1.321, 1.259], "HSE06": [1.307, 1.237]}, "agreement": "The methods agree on the sign of the defect's binding energy to the wall, and span 19% of the largest value. The methods agree on the sign of the barrier of the step through the defect, as the mean of its two directions, less the clean wall's, and span 7% of the largest value. The methods agree on the sign of the highest climb to pass the defect, in the harder direction, less the clean wall's barrier, and span 12% of the largest value.", "as_the_wall_passes": {"states": ["defect deep in A", "wall 3.5 Å below the defect", "top of band 1", "wall 2.4 Å below the defect", "top of band 2", "wall 1.4 Å below the defect", "top of band 3", "wall 0.3 Å below the defect", "top of band 4", "wall 0.7 Å above the defect", "top of band 5", "wall 1.7 Å above the defect", "top of band 6", "wall 2.8 Å above the defect", "top of band 7", "wall 3.8 Å above the defect", "defect deep in B"], "energies_eV": {"r²SCAN+rVV10": [0.0, -0.03, 1.128, 0.033, 1.107, -0.103, 1.026, -0.083, 0.802, -0.094, 1.124, 0.047, 1.204, 0.047, 1.169, -0.016, 0.0], "r²SCAN": [0.0, -0.031, 1.121, 0.032, 1.109, -0.091, 1.036, -0.069, 0.825, -0.08, 1.129, 0.047, 1.199, 0.045, 1.164, -0.016, 0.0], "PBEsol": [0.0, -0.026, 1.086, 0.029, 1.049, -0.098, 0.991, -0.081, 0.776, -0.091, 1.064, 0.041, 1.154, 0.041, 1.121, -0.013, 0.0], "LDA": [0.0, -0.028, 1.139, 0.033, 1.091, -0.113, 1.025, -0.096, 0.795, -0.106, 1.106, 0.045, 1.208, 0.045, 1.176, -0.014, 0.0], "HSE06": [0.0, -0.031, 1.121, 0.033, 1.116, -0.101, 1.03, -0.074, 0.819, -0.086, 1.141, 0.051, 1.207, 0.047, 1.167, -0.016, 0.0]}}, "in_r²SCAN+rVV10": {"clean_wall_energy_mJ_per_m2": 390, "single_domain": {"lattice_Å": {"a": 3.177, "c": 5.174}, "change_of_polarisation_as_the_wall_passes_by_Berry_phases_µC_per_cm2": 268.4}, "deep_in_A": {"Lu in place of Ga": {"distances_to_the_nearest_counter_ions_Å": [2.13, 2.13, 2.13, 2.15, 3.12], "Bader_charge": 1.95}, "furthest_move_of_a_host_atom": "N, by 0.21 Å"}, "deep_in_B": {"Lu in place of Ga": {"distances_to_the_nearest_counter_ions_Å": [2.13, 2.13, 2.13, 2.15, 3.12], "Bader_charge": 1.95}, "furthest_move_of_a_host_atom": "N, by 0.21 Å"}, "at_the_lowest_of_the_wall's_places": {"Lu in place of Ga": {"distances_to_the_nearest_counter_ions_Å": [2.12, 2.13, 2.13, 2.2, 2.93], "Bader_charge": 1.96}, "furthest_move_of_a_host_atom": "N, by 0.24 Å"}}, "from_the_last_filled_level_to_the_first_empty_one_on_the_k-mesh_deep_in_A_deep_in_B_and_at_the_lowest_place_eV": {"r²SCAN+rVV10": [3.41, 3.41, 3.4], "HSE06": [4.25, 4.25, 4.23], "with_the_walls_and_no_defect": {"r²SCAN+rVV10": 3.39, "HSE06": 4.23}}, "structure_in_r²SCAN+rVV10": {"about": "The atoms within 3.9 Å of the defect at the lowest of the wall's places, in Å from it.", "atoms": ["Lu 0.000 0.000 0.000", "N -0.516 2.021 0.382", "N 0.133 -0.638 -2.024", "N -0.521 -1.338 1.569", "N 2.199 0.000 -0.009", "Ga 2.087 -0.614 -1.855", "N -2.928 0.013 0.025", "Ga -2.432 1.872 0.354", "Ga -2.435 -1.238 1.448", "Ga 0.189 2.430 2.120", "Ga 0.181 -3.040 1.080", "Ga 0.183 -0.627 3.193", "Ga 0.167 3.088 -1.036", "Ga -0.514 -2.385 -2.245", "Ga 2.780 -1.197 1.375", "Ga 2.784 1.795 0.323", "Ga -0.528 0.627 -3.262", "Ga -3.078 -0.604 -1.837", "N -0.435 -3.545 -0.688", "N -0.457 1.190 3.477", "N 0.098 2.407 -2.873", "N 2.129 -2.999 1.044", "N 2.139 2.400 2.073", "N 2.135 -0.605 3.123", "N 2.145 3.010 -1.035"]}, "run_times": ["r²SCAN+rVV10 relaxation of the unit cell in our DFT code, with starts or steps proposed by the learned potential PET-MAD, and its Berry phases (4 atoms): 25 s on 8 vCPUs (AMD EPYC).", "r²SCAN+rVV10 relaxations and elastic bands of a clean wall in our DFT code, with starts or steps proposed by the learned potential PET-MAD (108 atoms): 1,706 s on 8 vCPUs (AMD EPYC).", "r²SCAN+rVV10 single points in our DFT code, with a search for lower electronic states (108 atoms): 219 s on 8 vCPUs (AMD EPYC).", "r²SCAN+rVV10 relaxations and elastic bands of the clean wall in the defect's cell, in our DFT code, with starts or steps proposed by the learned potential PET-MAD (216 atoms): 3,558 s on 32 vCPUs (AMD EPYC).", "r²SCAN+rVV10 relaxations of the defect with the wall at one place, in our DFT code, with starts or steps proposed by the learned potential PET-MAD, 10 runs (216 atoms): 182 to 415 s each on 16 vCPUs (AMD EPYC, Intel Xeon).", "r²SCAN+rVV10 relaxations in our DFT code, where the defect's forms at the wall's places differed, from each other's: 7 s on 16 vCPUs (Intel Xeon).", "r²SCAN+rVV10 elastic bands of one step of the wall, in our DFT code, with starts or steps proposed by the learned potential PET-MAD, 7 runs (216 atoms): 1,474 to 3,201 s each on 16 vCPUs (AMD EPYC, Intel Xeon).", "r²SCAN+rVV10 single points in our DFT code, with a search for lower electronic states, 2 runs (216 atoms): 608 to 1,622 s each on 16 vCPUs (AMD EPYC, Intel Xeon).", "r²SCAN relaxation of the unit cell in our DFT code, with starts or steps proposed by the learned potential PET-MAD, and its Berry phases (4 atoms): 25 s on 8 vCPUs (AMD EPYC).", "r²SCAN single points in our DFT code, with a search for lower electronic states, 2 runs (216 atoms): 405 to 1,015 s each on 16 vCPUs (AMD EPYC).", "PBEsol relaxation of the unit cell in our DFT code, with starts or steps proposed by the learned potential PET-MAD, and its Berry phases (4 atoms): 22 s on 8 vCPUs (AMD EPYC).", "PBEsol single points in our DFT code, with a search for lower electronic states, 2 runs (216 atoms): 394 to 856 s each on 16 vCPUs (AMD EPYC, Intel Xeon).", "LDA relaxation of the unit cell in our DFT code, with starts or steps proposed by the learned potential PET-MAD, and its Berry phases (4 atoms): 28 s on 8 vCPUs (AMD EPYC).", "LDA single points in our DFT code, with a search for lower electronic states, 2 runs (216 atoms): 319 to 1,428 s each on 16 vCPUs (AMD EPYC, Intel Xeon).", "HSE06 relaxation of the unit cell in our DFT code, with starts or steps proposed by the learned potential PET-MAD (4 atoms): 28 s on 8 vCPUs (AMD EPYC).", "HSE06 single points in our DFT code, with a search for lower electronic states (216 atoms): 190 s on one H200.", "HSE06 single points in our DFT code, with a search for lower electronic states (216 atoms): 20,066 s on 32 vCPUs (Intel Xeon)."]}